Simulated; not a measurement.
{"formula": "Er2CF2", "space_group": "P-3m1", "property": "band gap", "method": {"name": "HSE06, without phonons or spin–orbit coupling", "program": "our DFT code", "known_error": "In our tests on six semiconductors with 4f electrons in the core, HSE06's gap was narrower than the measured one, mostly an edge of absorption, by 0.35 eV on average and by up to 0.6."}, "notes": ["Real 4f levels can lie within the gap, and absorb light below it.", "The remaining notes are on the crystal's structure and ground state.", "Er is calculated as trivalent, with its 4f electrons held in the core, so their moment and levels are left out. Its PAW file is pslibrary's, regenerated with an added f projector that was set by agreement with VASP."], "values": {"band_gap_eV": 1.98, "gap_type": "indirect", "valence_top_at": "A", "conduction_bottom_at": "M", "least_direct_gap_eV": 2.2, "least_direct_gap_at": "M"}, "structure": {"cell": {"a": 3.61, "c": 6.216}, "sites": [["Er", "2d", "1/3", "2/3", 0.2138], ["C", "1a", 0, 0, 0], ["F", "2d", "1/3", "2/3", 0.6128]], "relaxed_in": "r²SCAN", "starting_structure": "a calculated one, made by putting other elements into a structure from the Materials Project or the Crystallography Open Database and relaxing it with the learned potential PET-OMat"}, "ground_state": {"method": "r²SCAN", "program": "our DFT code", "energy_above_hull_meV_per_atom": 0, "band_gap_eV": 1.46, "magnetic_order_without_4f_moments": "none"}, "run_times": {"this_property": ["Our DFT code, HSE06 single point with band energies (5 atoms, 243 k-points, bands at 4 k-points): 72 s on 16 vCPUs (Intel Xeon)."]}}